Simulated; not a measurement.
{"formula": "Cu3PS4", "space_group": "Pmn2_1", "property": "spontaneous polarisation and its reversal", "method": {"name": "r²SCAN, with a search for a non-polar structure from which the Berry phase could be followed, at 0 K", "program": "The DFT code, with our own scripts for that search"}, "notes": ["The reference was relaxed with its symmetry held, and is given with its own axes, origin and order of sites.", "The remaining notes are on the crystal's structure and ground state.", "r²SCAN puts Cu's and Ag's filled d levels too high, so such a compound's gap is typically 0.6 to 1.1 eV too narrow, and can close."], "caution": "Some of these results are doubtful; see the notes after them.", "structure": {"cell": {"a": 7.219, "b": 6.291, "c": 6.039}, "sites": [["Cu", "2a", 0, 0.1514, 0], ["Cu", "4b", 0.247, 0.3248, 0.4923], ["P", "2a", 0, 0.8256, 0.5026], ["S", "2a", 0, 0.1355, 0.6231], ["S", "2a", 0, 0.8213, 0.1581], ["S", "4b", 0.2372, 0.668, 0.6182]], "relaxed_in": "r²SCAN", "starting_structure": "a measured one from the Crystallography Open Database"}, "values": {"spontaneous_polarisation_μC_per_cm2": null, "switching_barrier_upper_bound_meV_per_atom": null, "polar_well_depth_upper_bound_meV_per_atom": null, "ideal_switching_field_upper_bound_MV_per_cm": null, "reference_energy_above_the_crystal_meV_per_atom": 281, "reference_structure": {"space_group": "Pmmn", "origin_choice": 2, "cell": {"a": 6.009, "b": 7.454, "c": 6.548}, "sites": [["Cu", "2a", 0.25, 0.25, 0.1574], ["Cu", "4e", 0.25, 0.5113, 0.6675], ["P", "2b", 0.25, 0.75, 0.1762], ["S", "2a", 0.25, 0.25, 0.8201], ["S", "2b", 0.25, 0.75, 0.8655], ["S", "4e", 0.25, 0.5093, 0.3345]]}}, "ground_state": {"method": "r²SCAN", "program": "dft", "energy_above_hull_meV_per_atom": 0, "magnetic_order": "none"}, "notes_on_the_results": {"notes": ["No polarisation or barrier is given. The reference is a non-polar structure halfway to the reversed crystal, but it has no gap, or one under 0.15 eV, in r²SCAN (whose gaps are usually too narrow). Routes that move the atoms far, as a large turn of a group does, or that shear the cell much, as sliding layers do, aren't tried.", "With no path to it, a reference this high says little of how firmly the crystal is polar, and no depth is given for the polar well."], "on_the_method": {"known_error": "In our tests on eight crystals a second program repeated the reference's energy within about 4 meV per atom, but those references all had sound paths to their crystals, and lay less than 200 meV per atom above them."}}, "run_times": {"this_property": ["r²SCAN relaxation (16 atoms, 36 k-points, 16 steps): 2.3 min on 4 vCPUs (AMD EPYC).", "r²SCAN relaxation, 2 runs (16 atoms): 61 s (300 k-points, 3 steps) and 1.9 min (150 k-points, 10 steps) on 16 vCPUs (AMD EPYC).", "Together these used 56 vCPU-minutes."]}}